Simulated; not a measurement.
{"formula": "RbAcMo2O7", "space_group": "P4/mmm", "property": "effective masses", "method": {"name": "r²SCAN+U without spin–orbit coupling or phonons, as the bare bands' conductivity masses, averaged over each edge's carriers at 300 K", "program": "The DFT code and BoltzTraP2 26.3.1", "known_error": "We have no test on magnets, whose masses depend strongly on the functional and the U."}, "notes": ["A carrier's mass is the harmonic mean over directions.", "The distance to the next band is the least at one k-point, among the states within 0.1 eV of the edge.", "Spin–orbit coupling on its heavy atoms can change the masses markedly.", "The moments are held in their order, which a real crystal may have lost at 300 K. Another order, even of nearly the same energy, can halve or double a heavy mass.", "Values are capped at 50 mₑ. A heavier mass is only rough, and the interpolation's noise can make it far too light.", "These masses can depend strongly on the U, and with the same U two codes differed by a quarter in one of our tests. Real carriers in such a crystal may hop as small polarons, which are left out.", "The remaining notes are on the crystal's structure and ground state.", "The gap in r²SCAN+U may be too narrow, but a U on Mo or W can also open a gap in a crystal that is really a metal.", "r²SCAN+U can choose the wrong magnetic order, or give one to a crystal that really has none.", "A U can give moments to a compound with one d electron that really has none, as it does the metal SrVO₃, and VO₂, whose ions really pair."], "structure": {"cell": {"a": 3.943, "c": 10.724}, "sites": [["Rb", "1a", 0, 0, 0], ["Ac", "1b", 0, 0, 0.5], ["Mo", "2h", 0.5, 0.5, 0.2949], ["O", "1d", 0.5, 0.5, 0.5], ["O", "2h", 0.5, 0.5, 0.1339], ["O", "4i", 0, 0.5, 0.3286]], "relaxed_in": "r²SCAN+U (U = 2.7 eV on Mo)", "starting_structure": "a calculated one from the Alexandria database"}, "values": {"electron_mass_mₑ": 2.5, "electron_masses_by_direction_mₑ": {"in the ab plane": 2.0, "along c": 5.4}, "electron_density_of_states_mass_mₑ": 8.5, "effective_density_of_conduction_states_at_300_K_per_cm3": 6.3e+20, "distance_to_the_next_conduction_band_of_its_spin_eV": 0.0, "hole_mass_mₑ": 2.2, "hole_masses_by_direction_mₑ": {"in the ab plane": 1.5, "along c": "over 50"}, "hole_density_of_states_mass_mₑ": 5.7, "effective_density_of_valence_states_at_300_K_per_cm3": 3.4e+20, "distance_to_the_next_valence_band_of_its_spin_eV": 0.0}, "ground_state": {"method": "r²SCAN+U", "program": "dft", "energy_above_hull_meV_per_atom": 8, "magnetic_order": "antiferromagnetic"}, "notes_on_the_results": {"notes": ["Holes: 1.48 mₑ in the ab plane and over 1500 along c, with a harmonic mean of 2.22. Their density-of-states mass, with all bands and valleys, is 5.72 mₑ. Two bands of one spin meet at the edge, to within 5 meV.", "The magnetic cell is twice as large as the crystal's primitive cell. That folds the bands, so the next band can be the same one, brought from another wavevector."]}, "run_times": {"this_property": ["r²SCAN+U single point with band energies, 7 runs (22 atoms, 147 k-points, spin-polarised): from 21 s (bands at 1 k-point) to 4.5 min (bands at 320 k-points) on 16 vCPUs (Intel Xeon), summing to 13 min.", "BoltzTraP2, band interpolation and Boltzmann transport (22 atoms, 12 bands, 470 irreducible k-points): 15 s on 4 vCPUs (Intel Xeon).", "Together these used 3.5 vCPU-hours."]}}